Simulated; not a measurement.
{"formula": "Ba3Sn2VO9", "space_group": "C2/m", "property": "altermagnetism and spin splitting", "method": {"name": "r²SCAN+U (U = 1 eV on V)", "program": "dft", "known_error": "Its classing of a given order agreed with a second analysis for all 137 antiferromagnets in our tests, so it is as sure as the calculated order and structure."}, "notes": ["These values belong to the calculated collinear order, which may well not be the real one, and another order would have others.", "In the calculated order, spins are opposed in half of the V–V pairs at 5.75 Å and in all at 5.79 Å. The real crystal's pattern can be another.", "The values leave out spin–orbit coupling.", "The remaining notes are on the crystal's structure and ground state.", "r²SCAN+U can choose the wrong magnetic order, or give one to a crystal that really has none.", "A U can give moments to a compound with one d electron that really has none, as it does the metal SrVO₃, and VO₂, whose ions really pair.", "With a U, an order of the d orbitals can distort a crystal far more than it really does."], "structure": {"cell": {"a": 9.933, "b": 5.789, "c": 7.057, "beta": 90.83}, "sites": [["Ba", "2a", 0, 0, 0], ["Ba", "4i", 0.3349, 0, 0.3358], ["Sn", "4i", 0.3329, 0, 0.8284], ["V", "2c", 0, 0, 0.5], ["O", "2b", 0, 0.5, 0], ["O", "4e", 0.25, 0.25, 0], ["O", "4i", 0.1541, 0, 0.6599], ["O", "8j", 0.0856, 0.2459, 0.3395]], "relaxed_in": "r²SCAN+U (U = 1 eV on V)", "starting_structure": "a calculated one from the Alexandria database"}, "values": {"is_altermagnet": false, "largest_spin_moment_within_a_sphere_μB": 0.81}, "ground_state": {"method": "r²SCAN+U", "program": "dft", "energy_above_hull_meV_per_atom": 60, "magnetic_order": "antiferromagnetic"}, "notes_on_the_results": {"notes": ["It isn't an altermagnet, since a translation takes one spin's atoms to the other's, which makes the two spins' bands the same at every k-point. None of the orders that were searched is one.", "The remaining notes are on the crystal's structure and ground state.", "The crystal's relaxation began in space group P-3m1 with 15 atoms in the primitive cell, and didn't keep that symmetry."]}}